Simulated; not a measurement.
{"formula": "Ta4Fe2N", "space_group": "Fd-3m", "property": "magnetic ground state among collinear orders", "method": {"name": "r²SCAN", "program": "dft", "known_error": "On metals of V to Ni other than oxides and halides in our tests, it told rightly whether a magnet has a net moment or is an antiferromagnet in 82 of 96, made strong magnets' net moments 14% too large on average, and gave moments to 13 of 22 that have no magnetic order. Its competing phases and elements may have used one too. Put on one zero, their energies agreed within 0.13 meV per atom in nine of ten, but about one magnetic run in fifty ended in another state."}, "notes": ["The moments are spins alone, and a site's is that within a sphere whose radius is about 0.4 of its atom's shortest bond.", "A label such as Ta1 counts that element's sites, in the structure's order.", "The values with spin–orbit coupling rest on a further run, with no atom moved and the spins started along c. All the others leave it out.", "The polarisation is averaged over about 0.1 eV.", "Moments that are too large can reverse the polarisation's sign, as they do in iron.", "In our tests r²SCAN made most magnetic metals' net moments too large, a few by over half. A weak moment can be several times too large, and even a large one may not be real."], "caution": "Some of these results are doubtful; see the notes after them.", "values": {"magnetic_order": "ferromagnetic", "kind_of_order_is_decided_in_this_method": true, "net_moment_μB_per_formula_unit": 4.52, "magnetisation_T": 0.54, "site_moments_μB": {"Ta1": -0.21, "Ta2": 0.05, "Fe": 2.37}, "spin_polarisation_at_fermi_level_percent": 4, "with_spin_orbit": {"sizes_of_spin_moments_μB": {"Ta": {"from": 0.05, "to": 0.22}, "Fe": 2.36}, "net_spin_moment_μB_per_formula_unit": 4.49}, "without_it_on_the_same_k_points": {"sizes_of_spin_moments_μB": {"Ta": {"from": 0.05, "to": 0.22}, "Fe": 2.37}, "net_spin_moment_μB_per_formula_unit": 4.52}, "list_of_orders": [{"order": "parallel spins", "energy_meV_per_magnetic_atom": 0}, {"order": "spins opposed in none of the Fe–Fe pairs at 2.70 Å and half at 4.23 Å", "energy_meV_per_magnetic_atom": 47}, {"order": "spins opposed in none of the Fe–Fe pairs at 2.70 Å and all at 4.23 Å", "energy_meV_per_magnetic_atom": 82}, {"order": "spins opposed in half of the Fe–Fe pairs at 2.70 Å and 7/12 at 4.23 Å", "energy_meV_per_magnetic_atom": 161}]}, "structure": {"origin_choice": 2, "cell": {"a": 11.626}, "sites": [["Ta", "16c", 0, 0, 0], ["Ta", "48f", 0.439, 0.125, 0.125], ["Fe", "32e", 0.2071, 0.2071, 0.2071], ["N", "16d", 0.5, 0.5, 0.5]], "relaxed_in": "r²SCAN", "starting_structure": "a calculated one from the Materials Project"}, "ground_state": {"method": "r²SCAN", "program": "dft", "energy_above_hull_meV_per_atom": 0}, "notes_on_the_results": {"notes": ["By their coarse meshes of k-points, the list's energies can be several meV off.", "This is the lowest state found from 16 collinear starts. The list's distances and energies, per Fe, are from rougher runs with fewer k-points, on the structure relaxed from parallel spins. With the two compared states relaxed and with the full k-points, the best other state lies 30 meV per Fe higher. The list leaves out further states, from +169 up."]}}